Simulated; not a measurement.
{"formula": "TiTeSe4", "space_group": "Imma", "property": "Bader charges", "method": {"name": "r²SCAN+rVV10, with Bader's analysis of the density", "program": "our DFT code", "known_error": "In our tests on over 100 crystals, our DFT code's and VASP's mean charges of an element differed by 0.01 e in the median, and by about 0.3 e at most, in perchlorates, where our DFT code's match a calculation with all the electrons."}, "notes": ["Sites are numbered by element in the order of the structure's list, and are given only where an element's atoms differ by 0.05 e or more.", "A Bader charge is not an oxidation state: in a salt it's usually smaller, and in an alloy it also counts how the atoms share the space.", "Our own script averages the atoms' charges, and gives any maximum of the density on a bond between two like atoms of a non-metal or metalloid to those atoms.", "The values leave out spin–orbit coupling."], "caution": "The crystal's structure or ground state is in some doubt; see the notes after the results.", "values": {"mean_charges_e": {"Ti": 1.73, "Te": 0.93, "Se": -0.67}, "charges_of_unlike_sites_e": {"Se1": -0.75, "Se2": -0.58}, "mean_basin_volumes_Å3": {"Ti": 9.8, "Te": 21.3, "Se": 30.8}}, "structure": {"cell": {"a": 7.315, "b": 7.739, "c": 10.918}, "sites": [["Ti", "4c", 0.25, 0.25, 0.25], ["Te", "4a", 0, 0, 0], ["Se", "8h", 0, 0.0144, 0.2514], ["Se", "8i", 0.2292, 0.25, 0.4861]], "relaxed_in": "r²SCAN+rVV10", "starting_structure": "a calculated one from the Alexandria database"}, "ground_state": {"method": "r²SCAN+rVV10", "program": "our DFT code", "energy_above_hull_meV_per_atom": 25, "magnetic_order": "none"}, "notes_on_the_results": {"notes": ["The remaining notes are on the crystal's structure and ground state.", "In r²SCAN+rVV10, a gap as narrow as this crystal's is often half the real one, or less."]}, "run_times": {"this_property": ["Our DFT code, r²SCAN+rVV10 single point with Bader charges (12 atoms, 5×5×5 k-mesh): 40 s on 4 vCPUs (AMD EPYC)."]}}